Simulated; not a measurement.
{"formula": "Ba2SiO4", "space_group": "Pnma", "property": "band gap", "method": {"name": "HSE06, without phonons or spin–orbit coupling, but for the values that name the coupling", "program": "dft"}, "notes": ["The remaining notes are on the crystal's structure and ground state.", "A crystal with this formula and space group has been made, but this one began from another, predicted structure, and needn't have the same arrangement of atoms."], "caution": "The crystal's structure or ground state is in some doubt; see the notes after the results.", "values": {"band_gap_eV": 4.55, "gap_type": "direct", "valence_top_at": "Γ", "conduction_bottom_at": "Γ", "least_direct_gap_eV": 4.55, "band_gap_with_spin_orbit_eV": 4.55}, "structure": {"cell": {"a": 12.387, "b": 7.808, "c": 5.415}, "sites": [["Ba", "4a", 0, 0, 0], ["Ba", "4c", 0.2145, 0.25, 0.4833], ["Si", "4c", 0.3985, 0.25, 0.9365], ["O", "4c", 0.022, 0.25, 0.6811], ["O", "4c", 0.4059, 0.25, 0.2378], ["O", "8d", 0.1639, 0.5799, 0.3259]], "relaxed_in": "r²SCAN", "starting_structure": "a guess, made by putting other elements into a known structure and scaling its cell"}, "ground_state": {"method": "r²SCAN", "program": "dft", "energy_above_hull_meV_per_atom": 104, "band_gap_eV": 3.53, "magnetic_order": "none"}, "notes_on_the_results": {"notes": ["Spin–orbit coupling doesn't change the gap in r²SCAN on this structure, and so is taken not to change HSE06's.", "The remaining notes are on the crystal's structure and ground state.", "The crystal lies 104 meV per atom above another structure of this formula, one from the Materials Project in space group Pnma too but with its atoms arranged differently."], "on_the_method": {"known_error": "In our tests on crystals other than halides to which it gave 4 to 6 eV, HSE06 missed 14 measured band gaps by 0.4 eV on average, nearly always too narrow, and 28 edges of absorption by as much, either way."}}, "run_times": {"this_property": ["HSE06 single point with band energies (28 atoms, 18 k-points, bands at 6 k-points): 30 s on 16 vCPUs (AMD EPYC).", "r²SCAN+SOC single point with band energies (28 atoms, 24 k-points, with a search for the band edges over many further k-points): 51 s on 16 vCPUs (AMD EPYC).", "Together these used 22 vCPU-minutes.", "Of these, the runs added for a study of the band edges with spin–orbit coupling (methods run: r²SCAN+SOC) used 14 vCPU-minutes.", "A calculation may also rest on runs that weren't added for it."]}}